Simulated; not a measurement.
{"formula": "HgIn4Se3", "space_group": "Pmn2_1", "property": "band gap", "method": {"name": "HSE06, without phonons or spin–orbit coupling, but for the values that name the coupling", "program": "dft"}, "notes": ["The change that spin–orbit coupling makes to the gap is from HSE06 made self-consistent with it.", "Coordinates of k are in the reciprocal axes of the conventional cell."], "caution": "Some of these results are doubtful; see the notes after them.", "structure": {"cell": {"a": 9.119, "b": 8.086, "c": 6.993}, "sites": [["Hg", "2a", 0, 0.1376, 0], ["In", "2a", 0, 0.1514, 0.3995], ["In", "2a", 0, 0.8123, 0.9305], ["In", "4b", 0.2366, 0.3299, 0.9349], ["Se", "2a", 0, 0.7909, 0.5424], ["Se", "4b", 0.2468, 0.6503, 0.0407]], "relaxed_in": "r²SCAN+rVV10", "starting_structure": "a calculated one from the Alexandria database"}, "values": {"band_gap_eV": 0.13, "gap_type": "indirect", "valence_top_at": "zone-boundary point k = (0, 0.5, 0)", "conduction_bottom_at": "Γ", "least_direct_gap_eV": 0.26, "least_direct_gap_at": "Γ", "band_gap_with_spin_orbit_eV": 0.16, "least_direct_gap_with_spin_orbit_eV": 0.24}, "ground_state": {"method": "r²SCAN+rVV10", "program": "dft", "energy_above_hull_meV_per_atom": 124, "band_gap_eV": 0.0, "band_gap_with_spin_orbit_eV": 0.0, "magnetic_order": "none"}, "notes_on_the_results": {"notes": ["In so narrow a gap the coupling may have inverted the bands, which this calculation doesn't check.", "The remaining notes are on the crystal's structure and ground state.", "The ground state's bands, in r²SCAN+rVV10, touch or overlap only slightly, and that functional can close a real gap."], "on_the_method": {"known_error": "In our tests on 27 semiconductors to which it gave under 1 eV, HSE06 missed the measured gap by 0.2 eV on average."}}, "run_times": {"this_property": ["HSE06 single point with band energies, 3 runs (16 atoms, 36 k-points): from 60 s (bands at 2 k-points) to 79 s (bands at 5 k-points) on 32 vCPUs (AMD EPYC), summing to 3.6 min.", "HSE06 single point with band energies, 5 runs (16 atoms): from 52 s (3×3×3 k-mesh, bands at 3 k-points) to 1.8 min (3×3×3 k-mesh, bands at 7 k-points) on 16 vCPUs (AMD EPYC), summing to 6.2 min.", "HSE06 single point (16 atoms, 8 k-points): 22 s on 16 vCPUs (AMD EPYC).", "HSE06+SOC single point with band energies, 5 runs (16 atoms, 3×3×3 k-mesh): from 13 min (bands at 1 k-point) to 63 min (bands at 12 k-points) on 8 vCPUs (AMD EPYC), summing to 3.4 h.", "Together these used 31 vCPU-hours."]}}